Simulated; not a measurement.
{"film": "amorphous In–Ga oxide (In:Ga = 1:2)", "defect": "none", "method": "Plane-wave PAW DFT in VASP 6.6.1, with the potentials In_d, Ga_d_GW, Zn, O and H, at 450 eV, in a periodic amorphous cell of about 72 metal atoms, made self-consistent at the one k-point (¼, ¼, ¼). Each run begins with a rough one in PBEsol, which in a charged cell gives a BRMIX warning, as it starts from neutral atoms. Every run is a single point at a structure that r²SCAN relaxed in our DFT code, in a cell that a learned potential had quenched. The O K edge is the absorption of X-rays by one O's 1s electron, in the dipole approximation, as the mean of three polarisations. The cell is made self-consistent, without spin, with a whole 1s electron or half of one taken from that O and from the cell, in the meta-GGA r²SCAN or LAK. With that density held, the empty levels are found at four special k-points. A line's energy is its level, plus the cost in total energy of the whole hole in the same functional, plus one constant for each method, which puts crystalline ZnO's highest peak at 537.6 eV, the median of seven published spectra, which span 1.1 eV. Lines are Gaussians, 1 eV wide at half height, and there are no vibrations or excitations of a second electron. Everything is for 528 to 548 eV. The edge is where the cross-section first reaches 0.25 Mb, the mean energy is weighted by it, and a peak is a maximum that stands out by 3% of the highest. An initial-state shift is the depth of r²SCAN's 1s level with no hole, less the mean in the perfect cell. The O were drawn at random. In, Ga and Zn count as bonded to O within 2.65, 2.35 and 2.5 Å, and to H within 2.45, 2.2 and 2.25, and H to O within 1.3.", "film's_making": "The film is modelled by 8 cubic, periodic and stoichiometric cells of 180 atoms, with no surface and no hydrogen of their own. A learned potential cooled each from a melt, at 10 K/ps from 1,900 to 700 K, at no pressure. r²SCAN relaxed the cells to zero pressure, though a cube keeps a shear stress of about 1 GPa, and aged them: it put a vacancy (neutral, and +2) or a proton at each O, or a hydride beside each metal atom, relaxed, undid that and relaxed again, and kept any form that was over 0.04 eV lower with no O–O or metal–metal bond. A wider search can still find lower ones. A sputtered or ALD film isn't made so, and its structure may differ.", "known_errors": "At three sites in r²SCAN with a whole hole, a 3×3×3 mesh in place of the four k-points changed the cross-section by 1% on average, and moved the edge and peaks by at most 0.1 eV, though a faint peak can come or go. No larger cell was tried, and no second code has repeated a spectrum.", "lab_check": "Six measured peaks of crystalline β-Ga₂O₃, In₂O₃ and Mg(OH)₂ were compared with our nearest ones. On the scale that we had fixed beforehand, from the highest peaks of ZnO and MgO, r²SCAN's with a whole hole were 1.0 eV off on average, or 30% of the peaks' spacing, which misses our bar of 15%. That matched different peaks of MgO, so after seeing the spectra we set the scale here on ZnO alone. On it the miss is 0.5 eV (15%) with a whole hole in either functional, which is no fresh test. Half a hole does as well on the oxides, but gives no separate first peak in the hydroxide. The heights weren't checked, and we found no measured spectrum of a film like these or of a defect.", "series": "O K edges: perfect cells of amorphous In–Ga oxide (In:Ga = 1:2)", "cell": {"name": "cell 8", "atoms": "In24 Ga48 O108", "side_Å": 13.18, "film's_density_g/cm³": 5.82}, "atoms": [{"O": "atom 109", "neighbours_(and_how_many_O_each_metal_has)": "Ga at 1.85 Å (4 O), Ga at 1.86 Å (4 O), In at 2.11 Å (5 O)", "initial-state_shift_in_r²SCAN_eV": 0.38, "cross-section_in_Mb_at_every_0.5_eV_from_528_eV": {"r²SCAN, whole hole": "0.00 0.00 0.00 0.00 0.00 0.00 0.00 0.02 0.07 0.15 0.33 0.58 0.91 1.31 1.24 0.86 0.75 0.93 1.17 1.13 0.95 0.80 0.64 0.49 0.44 0.39 0.37 0.38 0.42 0.44 0.42 0.36 0.32 0.31 0.31 0.33 0.34 0.37 0.40 0.37 0.34"}, "peaks_in_eV_(and_Mb)": {"r²SCAN, whole hole": "534.7 (1.36), 537.1 (1.18), 542.5 (0.44), 547.0 (0.40)", "r²SCAN, half a hole": "534.8 (1.05), 537.3 (1.54), 542.2 (0.59), 546.6 (0.46)", "LAK, whole hole": "534.6 (1.34), 537.1 (1.12), 542.6 (0.43), 547.0 (0.39)"}, "edge_eV": {"r²SCAN, whole hole": 532.82, "r²SCAN, half a hole": 532.79, "LAK, whole hole": 532.81}, "mean_energy_eV": {"r²SCAN, whole hole": 538.7, "r²SCAN, half a hole": 539.11, "LAK, whole hole": 538.66}}, {"O": "atom 97", "neighbours_(and_how_many_O_each_metal_has)": "Ga at 1.87 Å (4 O), Ga at 1.88 Å (4 O), Ga at 1.97 Å (4 O)", "initial-state_shift_in_r²SCAN_eV": 0.97, "cross-section_in_Mb_at_every_0.5_eV_from_528_eV": {"r²SCAN, whole hole": "0.00 0.00 0.00 0.00 0.00 0.00 0.00 0.00 0.02 0.07 0.21 0.50 0.93 1.49 1.68 1.36 1.14 1.11 1.01 0.83 0.66 0.54 0.48 0.45 0.42 0.43 0.40 0.38 0.37 0.36 0.33 0.29 0.29 0.35 0.38 0.38 0.38 0.40 0.37 0.32 0.30"}, "peaks_in_eV_(and_Mb)": {"r²SCAN, whole hole": "534.9 (1.69), 546.4 (0.40)", "r²SCAN, half a hole": "536.5 (1.62), 546.1 (0.47)", "LAK, whole hole": "534.8 (1.65), 546.4 (0.39)"}, "edge_eV": {"r²SCAN, whole hole": 533.09, "r²SCAN, half a hole": 533.24, "LAK, whole hole": 532.98}, "mean_energy_eV": {"r²SCAN, whole hole": 538.53, "r²SCAN, half a hole": 538.97, "LAK, whole hole": 538.44}}, {"O": "atom 92", "neighbours_(and_how_many_O_each_metal_has)": "Ga at 1.88 Å (5 O), Ga at 1.92 Å (5 O), In at 2.06 Å (5 O)", "initial-state_shift_in_r²SCAN_eV": -0.14, "cross-section_in_Mb_at_every_0.5_eV_from_528_eV": {"r²SCAN, whole hole": "0.00 0.00 0.00 0.00 0.00 0.00 0.02 0.06 0.15 0.30 0.47 0.70 0.96 1.12 1.02 0.81 0.69 0.69 0.83 0.83 0.65 0.51 0.51 0.61 0.73 0.79 0.75 0.59 0.47 0.43 0.42 0.40 0.38 0.39 0.42 0.41 0.41 0.42 0.42 0.42 0.40"}, "peaks_in_eV_(and_Mb)": {"r²SCAN, whole hole": "534.5 (1.12), 537.2 (0.86), 540.6 (0.79)", "r²SCAN, half a hole": "534.7 (1.04), 537.2 (1.06), 540.6 (0.98), 547.0 (0.51)", "LAK, whole hole": "534.5 (1.09), 537.0 (0.82), 540.5 (0.77)"}, "edge_eV": {"r²SCAN, whole hole": 532.36, "r²SCAN, half a hole": 532.38, "LAK, whole hole": 532.32}, "mean_energy_eV": {"r²SCAN, whole hole": 539.07, "r²SCAN, half a hole": 539.42, "LAK, whole hole": 539.08}}, {"O": "atom 103", "neighbours_(and_how_many_O_each_metal_has)": "Ga at 1.87 Å (4 O), In at 2.08 Å (5 O), In at 2.11 Å (5 O)", "initial-state_shift_in_r²SCAN_eV": -0.04, "cross-section_in_Mb_at_every_0.5_eV_from_528_eV": {"r²SCAN, whole hole": "0.00 0.00 0.00 0.00 0.00 0.00 0.02 0.08 0.24 0.54 0.85 0.90 0.90 1.04 0.89 0.68 0.69 0.73 0.74 0.80 0.81 0.68 0.61 0.64 0.60 0.50 0.43 0.39 0.34 0.31 0.31 0.33 0.35 0.33 0.31 0.30 0.31 0.32 0.35 0.38 0.40"}, "peaks_in_eV_(and_Mb)": {"r²SCAN, whole hole": "533.3 (0.91), 534.5 (1.05), 537.8 (0.82), 544.0 (0.35)", "r²SCAN, half a hole": "533.2 (0.74), 534.8 (1.06), 537.6 (1.05), 539.5 (0.82), 543.5 (0.43)", "LAK, whole hole": "533.3 (0.92), 534.5 (1.02), 537.7 (0.78), 539.5 (0.60), 544.0 (0.35)"}, "edge_eV": {"r²SCAN, whole hole": 532.02, "r²SCAN, half a hole": 531.96, "LAK, whole hole": 531.96}, "mean_energy_eV": {"r²SCAN, whole hole": 538.4, "r²SCAN, half a hole": 538.67, "LAK, whole hole": 538.36}}, {"O": "atom 147", "neighbours_(and_how_many_O_each_metal_has)": "Ga at 1.86 Å (5 O), Ga at 1.90 Å (5 O), In at 2.09 Å (5 O)", "initial-state_shift_in_r²SCAN_eV": -0.46, "cross-section_in_Mb_at_every_0.5_eV_from_528_eV": {"r²SCAN, whole hole": "0.00 0.00 0.00 0.00 0.00 0.01 0.03 0.07 0.16 0.29 0.48 0.81 1.12 1.03 0.71 0.64 0.75 0.80 0.80 0.79 0.76 0.69 0.62 0.64 0.72 0.72 0.60 0.49 0.45 0.48 0.45 0.37 0.34 0.34 0.33 0.35 0.42 0.49 0.49 0.42 0.38"}, "peaks_in_eV_(and_Mb)": {"r²SCAN, whole hole": "534.1 (1.14), 537.0 (0.80), 540.2 (0.73), 546.7 (0.51)", "r²SCAN, half a hole": "534.2 (0.99), 536.4 (0.90), 540.2 (0.91), 542.3 (0.64), 546.5 (0.56)", "LAK, whole hole": "534.1 (1.11), 537.1 (0.80), 540.3 (0.70), 542.7 (0.46), 546.6 (0.50)"}, "edge_eV": {"r²SCAN, whole hole": 532.36, "r²SCAN, half a hole": 532.53, "LAK, whole hole": 532.37}, "mean_energy_eV": {"r²SCAN, whole hole": 539.01, "r²SCAN, half a hole": 539.35, "LAK, whole hole": 538.99}}, {"O": "atom 159", "neighbours_(and_how_many_O_each_metal_has)": "Ga at 1.80 Å (4 O), Ga at 1.86 Å (4 O), In at 2.22 Å (5 O)", "initial-state_shift_in_r²SCAN_eV": -0.22, "cross-section_in_Mb_at_every_0.5_eV_from_528_eV": {"r²SCAN, whole hole": "0.00 0.00 0.00 0.00 0.00 0.00 0.01 0.05 0.15 0.31 0.59 0.85 0.88 0.82 0.82 0.80 0.76 0.76 0.88 1.01 0.97 0.78 0.70 0.68 0.59 0.49 0.49 0.49 0.43 0.39 0.40 0.41 0.38 0.34 0.35 0.36 0.35 0.34 0.35 0.35 0.34"}, "peaks_in_eV_(and_Mb)": {"r²SCAN, whole hole": "533.8 (0.90), 537.7 (1.02)", "r²SCAN, half a hole": "534.6 (0.83), 537.7 (1.27)", "LAK, whole hole": "533.7 (0.86), 537.6 (0.97)"}, "edge_eV": {"r²SCAN, whole hole": 532.35, "r²SCAN, half a hole": 532.32, "LAK, whole hole": 532.3}, "mean_energy_eV": {"r²SCAN, whole hole": 538.78, "r²SCAN, half a hole": 539.18, "LAK, whole hole": 538.78}}, {"O": "atom 153", "neighbours_(and_how_many_O_each_metal_has)": "Ga at 1.81 Å (4 O), Ga at 1.90 Å (5 O), In at 2.08 Å (5 O)", "initial-state_shift_in_r²SCAN_eV": -0.23, "cross-section_in_Mb_at_every_0.5_eV_from_528_eV": {"r²SCAN, whole hole": "0.00 0.00 0.00 0.00 0.00 0.00 0.01 0.05 0.14 0.29 0.44 0.57 0.77 1.09 1.10 0.78 0.74 0.90 0.90 0.76 0.68 0.66 0.64 0.64 0.63 0.63 0.65 0.65 0.58 0.49 0.44 0.42 0.40 0.37 0.34 0.31 0.32 0.35 0.36 0.34 0.34"}, "peaks_in_eV_(and_Mb)": {"r²SCAN, whole hole": "534.7 (1.17), 536.7 (0.93)", "r²SCAN, half a hole": "534.9 (0.99), 536.6 (1.00), 541.3 (0.86)", "LAK, whole hole": "534.7 (1.13), 536.7 (0.92), 541.3 (0.63)"}, "edge_eV": {"r²SCAN, whole hole": 532.38, "r²SCAN, half a hole": 532.33, "LAK, whole hole": 532.35}, "mean_energy_eV": {"r²SCAN, whole hole": 538.94, "r²SCAN, half a hole": 539.35, "LAK, whole hole": 538.92}}, {"O": "atom 156", "neighbours_(and_how_many_O_each_metal_has)": "Ga at 1.84 Å (4 O), Ga at 1.88 Å (4 O), Ga at 2.00 Å (6 O)", "initial-state_shift_in_r²SCAN_eV": 0.29, "cross-section_in_Mb_at_every_0.5_eV_from_528_eV": {"r²SCAN, whole hole": "0.00 0.00 0.00 0.00 0.00 0.00 0.00 0.02 0.05 0.13 0.27 0.55 0.89 1.06 1.24 1.28 1.07 0.92 0.79 0.68 0.71 0.74 0.72 0.79 0.81 0.70 0.57 0.51 0.46 0.42 0.38 0.33 0.30 0.28 0.29 0.31 0.31 0.30 0.28 0.30 0.33"}, "peaks_in_eV_(and_Mb)": {"r²SCAN, whole hole": "535.3 (1.30), 539.8 (0.82)", "r²SCAN, half a hole": "535.8 (1.37), 539.9 (1.08)", "LAK, whole hole": "535.3 (1.29), 538.2 (0.72), 539.9 (0.79)"}, "edge_eV": {"r²SCAN, whole hole": 532.93, "r²SCAN, half a hole": 533.05, "LAK, whole hole": 532.9}, "mean_energy_eV": {"r²SCAN, whole hole": 538.69, "r²SCAN, half a hole": 539.2, "LAK, whole hole": 538.67}}], "mean_spectrum_of_those_atoms": {"cross-section_in_Mb_at_every_0.5_eV_from_528_eV": {"r²SCAN, whole hole": "0.00 0.00 0.00 0.00 0.00 0.00 0.01 0.04 0.12 0.26 0.45 0.68 0.92 1.12 1.09 0.90 0.82 0.85 0.89 0.85 0.77 0.68 0.61 0.62 0.62 0.58 0.53 0.48 0.44 0.42 0.39 0.36 0.35 0.34 0.34 0.34 0.36 0.37 0.38 0.36 0.35", "r²SCAN, half a hole": "0.00 0.00 0.00 0.00 0.00 0.01 0.03 0.07 0.14 0.25 0.39 0.53 0.71 0.91 0.98 0.98 0.97 1.01 1.07 1.08 0.98 0.85 0.79 0.79 0.78 0.76 0.70 0.64 0.59 0.55 0.50 0.47 0.43 0.41 0.40 0.40 0.42 0.44 0.43 0.41 0.41", "LAK, whole hole": "0.00 0.00 0.00 0.00 0.00 0.00 0.02 0.05 0.13 0.27 0.47 0.68 0.92 1.11 1.05 0.89 0.83 0.84 0.86 0.81 0.73 0.63 0.57 0.58 0.59 0.56 0.52 0.47 0.43 0.41 0.39 0.36 0.35 0.34 0.34 0.34 0.35 0.37 0.37 0.35 0.35"}, "peaks_in_eV_(and_Mb)": {"r²SCAN, whole hole": "534.7 (1.14), 537.0 (0.89)", "r²SCAN, half a hole": "537.3 (1.09)", "LAK, whole hole": "534.6 (1.12), 536.8 (0.86)"}, "edge_eV": {"r²SCAN, whole hole": 532.47, "r²SCAN, half a hole": 532.49, "LAK, whole hole": 532.43}, "mean_energy_eV": {"r²SCAN, whole hole": 538.77, "r²SCAN, half a hole": 539.16, "LAK, whole hole": 538.74}}, "run_times": ["r²SCAN ground state, with core levels and field gradients, in VASP (180 atoms): 852 s on 16 vCPUs (AMD EPYC).", "r²SCAN single point with a core hole, and its absorption at that density, in VASP, 8 runs (180 atoms): 2,064 to 5,974 s each on 16 vCPUs (AMD EPYC, Intel Xeon).", "r²SCAN single point with half a core hole, and its absorption at that density, in VASP, 8 runs (180 atoms): 1,700 to 3,062 s each on 16 vCPUs (AMD EPYC, Intel Xeon).", "LAK single point with a core hole, and its absorption at that density, in VASP, 8 runs (180 atoms): 2,252 to 4,731 s each on 16 vCPUs (AMD EPYC, Intel Xeon).", "LAK ground state, with core levels and field gradients, in VASP (180 atoms): 830 s on 16 vCPUs (Intel Xeon)."]}